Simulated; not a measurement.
{"formula": "Na2TiF5", "space_group": "P2_1/c", "property": "relaxed structure and formation energy", "method": {"name": "r²SCAN+U (U = 1.4 eV on Ti)", "program": "dft", "known_error": "On oxides and halides with a U in our tests, it missed measured formation enthalpies by 0.03 eV per atom and volumes by 1% on average. Its competing phases and elements may have used any of our builds. Put on one zero, their energies agreed within 0.13 meV per atom in nine of ten, but about one magnetic run in fifty ended in another state."}, "notes": ["The hull is built from a list of measured and predicted phases of these elements, in the same method. Most of those were relaxed by a learned potential and then loosely by DFT, which in a few left the potential's cell as it was.", "The energies of the metals with a U, and of O₂, F₂ and Cl₂, each have a shift that is fitted to measured formation enthalpies.", "In our tests on fluorides of Cr and Co, the method favoured the metal's higher valence by about 0.2 eV per metal atom, which bears on the energy above the hull.", "A label such as Na1 counts that element's sites, in the structure's order.", "The formation energy is relative to bcc Na, Ti's fitted energy and F₂'s fitted energy.", "Our list of phases has no other structure of this formula, so none was compared.", "The relaxed crystal is itself among the listed phases, one from the Materials Project.", "In our tests on five chlorides and bromides, the gap in r²SCAN with a U was up to 1.5 eV too narrow. We have tested no fluoride, whose gap may be several eV too narrow.", "r²SCAN+U can choose the wrong magnetic order, or give one to a crystal that really has none.", "A U can give moments to a compound with one d electron that really has none, as it does the metal SrVO₃, and VO₂, whose ions really pair."], "caution": "Some of these results are doubtful; see the notes after them.", "structure": {"cell": {"a": 7.471, "b": 5.283, "c": 11.141, "beta": 108.19}, "sites": [["Na", "4e", 0.1537, 0.065, 0.3154], ["Na", "4e", 0.3458, 0.5052, 0.1387], ["Ti", "2a", 0, 0, 0], ["Ti", "2b", 0.5, 0, 0], ["F", "4e", 0.0182, 0.2384, 0.6267], ["F", "4e", 0.1195, 0.7147, 0.6451], ["F", "4e", 0.248, 0.1555, 0.9957], ["F", "4e", 0.3889, 0.692, 0.9245], ["F", "4e", 0.4432, 0.1687, 0.8302]], "relaxed_in": "r²SCAN+U (U = 1.4 eV on Ti)", "before_relaxation": {"source": "a calculated one from the Materials Project", "space_group": "P2_1/c", "cell": {"a": 7.432, "b": 5.257, "c": 11.086, "beta": 108}, "sites": [["Na", "4e", 0.1536, 0.0677, 0.3149], ["Na", "4e", 0.3452, 0.5054, 0.1383], ["Ti", "2a", 0, 0, 0], ["Ti", "2b", 0.5, 0, 0], ["F", "4e", 0.0186, 0.2357, 0.6268], ["F", "4e", 0.1197, 0.7144, 0.6462], ["F", "4e", 0.248, 0.1575, 0.9956], ["F", "4e", 0.3884, 0.69, 0.9252], ["F", "4e", 0.4422, 0.1686, 0.8294]]}}, "values": {"formation_energy_eV_per_atom": -3.373, "energy_above_hull_meV_per_atom": 8, "band_gap_eV": 2.1, "gap_is_direct": false, "least_direct_gap_eV": 2.14, "density_g_per_cm3": 3.0, "volume_Å3_per_atom": 13.05, "magnetic_order": "ferromagnetic", "kind_of_order_is_decided_in_this_method": false, "net_moment_μB_per_formula_unit": 1.0, "dimensions_of_bonding": 3, "is_polar": false, "nearest_neighbours_Å": {"Ti–F": 1.9, "Na–F": 2.23}, "neighbours": {"Na1": "7 F at 2.25 to 2.54 Å", "Na2": "7 F at 2.23 to 2.73 Å", "Ti1 and Ti2": "6 F at 1.90 to 2.04 Å [TiF₆ octahedron, angles 83 to 97°]", "F1": "1 Ti at 1.95 Å and 3 Na (1 at 2.27, 1 at 2.28 and 1 at 2.73 Å)", "F2 and F5": "1 Ti at 1.95 to 2.01 Å and 3 Na at 2.23 to 2.54 Å", "F3": "2 Ti at 2.04 Å (132° apart) and 2 Na at 2.40 and 2.41 Å", "F4": "1 Ti at 1.90 Å and 3 Na (1 at 2.25, 1 at 2.53 and 1 at 2.69 Å)"}, "shortest_distances_of_other_pairs_Å": {"Na–Ti": 3.36, "Na–Na": 3.46, "Ti–Ti": 3.74}, "lowest_mixture_of_other_formulas": [{"formula": "Na3TiF6", "space_group": "P2_1/c", "share_of_atoms": 0.625, "formation_energy_eV_per_atom": -3.308, "structure_is_from": "the Materials Project"}, {"formula": "NaTiF4", "space_group": "Pbcn", "share_of_atoms": 0.375, "formation_energy_eV_per_atom": -3.501, "structure_is_from": "the Materials Project"}], "energy_above_that_mixture_meV_per_atom": 8}, "notes_on_the_results": {"notes": ["DFT reaches this structure both by itself and after a learned potential has taken the relaxation's first steps. No distortion of lower symmetry was looked for, except any that an order of spins or orbitals brings, so the crystal may be unstable against one.", "Through its 7 F, Na1 shares edges with 6 Na and 3 Ti, and corners with 1 Na and 2 Ti. Through its 7 F, Na2 shares edges with 5 Na and 3 Ti, and corners with 3 Na and 2 Ti. Through its 6 F, each Ti shares edges with 6 Na, and corners with 4 Na and 2 Ti (Ti–F–Ti 132°).", "The magnetic order is undecided, since the lowest states are too close to rank with confidence.", "Occupations of the d shells' natural orbitals, out of 1 for each spin, with U = 1.4 eV on Ti: Ti1, majority 0.99, 0.20, 0.16, 0.10 × 2 and minority 0.19, 0.16, 0.10, 0.09, 0.06; Ti2, majority 0.99, 0.21, 0.15, 0.11, 0.10 and minority 0.19, 0.15, 0.10, 0.09, 0.06.", "The electrons with a U may settle in several states, and this is the lowest that a search found in this cell.", "The band gap is indirect, from the zone-boundary point k = (0.5, 0, 0) to the zone-boundary point k = (0, 0.5, 0.5). Both edges of the gap belong to the majority spin. The least direct gap within one spin lies at Γ. Here k is in the reciprocal axes of the conventional cell."]}, "run_times": {"relaxation_and_ground_state": ["The learned potential PET-MAD, first guess at the structure, which DFT may not use (32 atoms): 19 s on 4 vCPUs (AMD EPYC).", "r²SCAN+U single point, 32 runs (spin-polarised): from 9 s (32 atoms, 32 k-points, light settings) to 1.9 min (64 atoms, 50 k-points) on 16 vCPUs, summing to 19 min.", "r²SCAN+U single point, 3 runs (32 atoms, light settings): from 21 s (24 k-points) to 36 s (12 k-points, spin-polarised) on 4 vCPUs (Intel Xeon), summing to 82 s.", "r²SCAN+U search for the lowest filling of the orbitals, 3 runs (32 atoms, 9 k-points, spin-polarised, light settings): 56 s to 6.5 min each on 4 vCPUs (Intel Xeon), summing to 13 min.", "r²SCAN+U relaxation, 2 runs (32 atoms, spin-polarised): 11 s (18 k-points, 4 steps) and 37 s (24 k-points, 9 steps) on 16 vCPUs.", "r²SCAN+U single point with band energies, 2 runs (32 atoms, 100 k-points, spin-polarised): 53 s (bands at 36 k-points) and 93 s (bands at 61 k-points) on 16 vCPUs (Intel Xeon).", "Together these used 7.0 vCPU-hours."]}}